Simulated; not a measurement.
{"formula": "BaMn2(PO4)2", "space_group": "R-3", "property": "band gap and magnetic moments under pressure", "method": {"name": "r²SCAN+U (U = 1.7 eV on Mn), from cells of slightly less and more volume with the shape and atoms relaxed, at 0 K", "program": "dft", "known_error": "In our tests of r²SCAN on nine mostly stiff crystals without moments, the gap's dE/d ln V was on average 1.0 eV from the measured one and its dE/dP 7 meV per GPa, though a soft crystal's error per GPa can be many times that, and those tests say nothing of a magnet's slopes."}, "notes": ["The remaining notes are on the crystal's structure and ground state.", "In our tests on oxides of divalent Mn or Ni, the gap in r²SCAN with a U was mostly too narrow, by up to 1.8 eV.", "r²SCAN+U can choose the wrong magnetic order, or give one to a crystal that really has none."], "structure": {"cell": {"a": 4.981, "c": 22.998}, "sites": [["Ba", "3a", 0, 0, 0], ["Mn", "6c", 0, 0, 0.1739], ["P", "6c", 0, 0, 0.4222], ["O", "6c", 0, 0, 0.3565], ["O", "18f", 0.0207, 0.3045, 0.555]], "relaxed_in": "r²SCAN+U (U = 1.7 eV on Mn)", "starting_structure": "a calculated one, made by putting other elements into a structure from the Materials Project or the Crystallography Open Database and relaxing it with the learned potential PET-OMat"}, "values": {"gap_slope_with_pressure_meV_per_GPa": 50.7, "gap_slope_with_log_volume_eV": -3.13, "least_direct_gap_slope_with_log_volume_eV": -2.86, "log_moment_slope_with_log_volume": 0.03, "hydrostatic_bulk_modulus_GPa": 61.8}, "ground_state": {"method": "r²SCAN+U", "program": "dft", "energy_above_hull_meV_per_atom": 0, "band_gap_eV": 4.65, "magnetic_order": "antiferromagnetic"}, "notes_on_the_results": {"notes": ["With 2% less and more volume (steps of 0.02 in ln V), and the shape and atoms relaxed, in the same magnetic order, the pressure changes by +1.31 and −1.17 GPa, which is a bulk modulus of 61.8 GPa. Each 1% of volume changes a by 0.12% and c by 0.77%.", "The r²SCAN+U gap changes by +62 meV when squeezed and by −63 meV when stretched, so dE/d ln V is −3.13 eV and dE/dP is 50.7 meV per GPa.", "The least direct gap changes by +58 meV when squeezed and by −57 meV when stretched, so its dE/d ln V is −2.86 eV and its dE/dP is 46.3 meV per GPa.", "The integral of the spin density's size, which is 0.74 μB per atom, changes by −0.05% when squeezed and by +0.05% when stretched, so d ln m/d ln V is 0.03."]}, "run_times": {"this_property": ["r²SCAN+U relaxation in a fixed cell, 5 runs (13 atoms, 256 k-points, spin-polarised): from 20 s (2 steps) to 41 s (5 steps) on 16 vCPUs (AMD EPYC), summing to 2.6 min.", "r²SCAN+U single point with band energies, 3 runs (13 atoms, 256 k-points, bands at 34 k-points, spin-polarised): 17 to 23 s each on 16 vCPUs (AMD EPYC), summing to 59 s.", "Together these used 58 vCPU-minutes."]}}